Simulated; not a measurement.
{"formula": "C4H10CuIN2", "space_group": "C2/m", "property": "effective masses", "method": {"name": "r²SCAN+rVV10 without spin–orbit coupling or phonons, as the bare bands' conductivity masses, averaged over each edge's carriers at 300 K", "program": "The DFT code and BoltzTraP2 26.3.1", "known_error": "We have no test on bands as narrow as its holes', whose masses depend strongly on the functional, and whose real carriers often hop as small polarons, while in our tests the electrons' masses of 12 semiconductors were 8% off HSE06's."}, "notes": ["A carrier's mass is the harmonic mean over directions.", "The distance to the next band is the least at one k-point, among the states within 0.1 eV of the edge.", "Values are capped at 50 mₑ. A heavier mass is only rough, and the interpolation's noise can make it far too light.", "The remaining notes are on the crystal's structure and ground state.", "r²SCAN binds monovalent Cu in halides too weakly against divalent Cu and the metal, by 0.3 to 0.5 eV for each Cu atom in our tests against measurement. So it makes the real CuCl, CuBr and CuI unstable, and halides with less Cu too stable.", "r²SCAN+rVV10 puts Cu's and Ag's filled d levels too high, so such a compound's gap is typically 0.6 to 1.1 eV too narrow, and can close."], "values": {"electron_mass_mₑ": 0.65, "electron_masses_by_direction_mₑ": {"at 12° from a": 0.38, "along b": 0.82, "at 12° from the normal to the ab plane": 1.3}, "electron_mass_within_layers_mₑ": 0.84, "electron_density_of_states_mass_mₑ": 0.71, "effective_density_of_conduction_states_at_300_K_per_cm3": 1.5e+19, "conduction_bottom_at": "Γ", "distance_to_the_next_conduction_band_eV": 1.08, "hole_mass_mₑ": 3.1, "hole_masses_by_direction_mₑ": {"along b": 1.7, "at 17° from the normal to the ab plane": 2.6, "at 17° from a": "over 50"}, "hole_mass_within_layers_mₑ": 2.1, "hole_density_of_states_mass_mₑ": 5.1, "effective_density_of_valence_states_at_300_K_per_cm3": 2.9e+20, "valence_top_at": "Γ", "distance_to_the_next_valence_band_eV": 0.37}, "structure": {"cell": {"a": 9.964, "b": 12.079, "c": 6.693, "beta": 120.22}, "sites": [["N", "8j", 0.1731, 0.1405, 0.4323], ["H", "8j", 0.028, 0.2346, 0.7681], ["H", "8j", 0.1003, 0.419, 0.3502], ["H", "8j", 0.1208, 0.25, 0.1645], ["H", "8j", 0.1302, 0.3448, 0.5964], ["H", "8j", 0.1481, 0.1277, 0.5612], ["Cu", "4i", 0.0873, 0, 0.2197], ["C", "8j", 0.0977, 0.2432, 0.3075], ["C", "8j", 0.157, 0.3465, 0.4568], ["I", "4i", 0.2163, 0, 0.9607]], "relaxed_in": "r²SCAN+rVV10", "starting_structure": "a measured one from the Crystallography Open Database"}, "ground_state": {"method": "r²SCAN+rVV10", "program": "dft", "energy_above_hull_meV_per_atom": 132, "magnetic_order": "none"}, "notes_on_the_results": {"notes": ["Holes, whose edge lies at Γ: 1.74 mₑ along b, 2.58 at 17° from the normal to the ab plane and 93 at 17° from a, with a harmonic mean of 3.08. Within the layers the mass runs from 1.74 mₑ along b to 2.58 at 16° from the normal to the ab plane, with a harmonic mean of 2.08. Their density-of-states mass, with all bands and valleys, is 5.10 mₑ. At the edge's own wavevector, the next band lies 0.48 eV lower. Among the states within 0.1 eV of the edge, that vertical distance falls to about 0.37 eV.", "The remaining notes are on the crystal's structure and ground state.", "Its volume ends 6% smaller than in the measured structure from which it began. The calculation leaves out thermal and zero-point expansion."]}, "run_times": {"this_property": ["r²SCAN+rVV10 single point with band energies, 6 runs (36 atoms, 36 k-points): from 9 s (bands at 48 k-points) to 28 s (bands at 285 k-points) on 16 vCPUs (AMD EPYC), summing to 1.9 min.", "BoltzTraP2, band interpolation and Boltzmann transport (36 atoms, 3 bands, 592 irreducible k-points): 20 s on 4 vCPUs (AMD EPYC).", "Together these used 31 vCPU-minutes."]}}